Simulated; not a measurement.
{"material": "RhGe on 6H-SiC(0001)", "family": "contacts to silicon carbide", "design": {"semiconductor": "6H-SiC", "face": "(0001)", "contact": "RhGe"}, "name": "RhGe on 6H-SiC(0001)", "semiconductor": "6H-SiC", "semiconductor_face": "(0001)", "contact": "RhGe", "contact_structure": "MnP type", "contact_space_group": "Pnma", "spin": "none, so any magnetic order is left out", "terminating_element": null, "segregated_element": null, "method": "Periodic cells of alternating semiconductor and contact, each with two interfaces and its own orientation of the contact, which takes the strain. The learned potential PET-MAD chose each cell's endings and arrangement. Our DFT code then relaxed all but the semiconductor's middle in r²SCAN (PAW, 480 eV). A barrier joins r²SCAN's Fermi level to the bulk's HSE06 band edges through the electrostatic potential in that middle, with spin–orbit coupling in the valence edge. It is the named face's, and the interface energy is the mean of that face's and the opposite one's. The interface energy is against the bulk semiconductor and the strained contact, whose strain energy is the learned potential's, at the chemical potentials given, which are in the middle of any range that is left free, and against the pure element for any added atoms. That with no reservoir has each cell at the potentials that favour it least, of those that the two crystals allow. A relaxation has settled once its forces are under 0.12 eV/Å and the next step promises under 0.03 eV, or once they are under 0.35 eV/Å and two steps have gained under 0.03 eV.", "check_against_measurements": {"summary": "This method failed its comparison with measurements on such contacts. Against 8 published barriers of cleanly laid or reacted contacts on bare 6H-SiC, it was 0.39 eV off (root mean square), and 0.18 eV too high on average. Seven more, on oxygen-covered 3C-SiC, were 0.71 eV too low. Over all 15, the difference between two contacts was 0.51 eV off, which is worse than the 0.41 eV of predicting none, and had the right sign in only 12 of 23 pairs that differ by 0.2 eV or more. Most compounds, and interface energies, are unchecked. The calculated gaps are 0.11 to 0.14 eV under the measured ones in Hara's thesis (Kyoto University). So these values are this method's, and aren't known to be a real contact's.", "properties": {}}, "notes": ["on this polar face the barrier is rough, as the potential's slope in the semiconductor's middle is followed in a straight line to the face", "every interface is clean and at 0 K; the search lets the outer 3 to 4 Å of each crystal mix, which for a reactive metal can take up most or all of the contact, as that may be only 11 Å thick", "the search is short and can miss the lowest arrangement, and the barriers have no image lowering or band bending", "the k-mesh is shifted to leave out the zone's centre, so states at a band's very edge aren't sampled; a negative barrier means that the Fermi level lies in the band, and its size is rough", "VASP supplied the band edges' small steps from the k-mesh to the true extrema, and the spin–orbit shift", "the search could add or remove outer atoms, so the element that meets the contact needn't be the one that usually ends this face"], "caution": "Some of these results are doubtful; see the notes after them.", "electron_barrier_eV": 1.35, "hole_barrier_eV": 1.56, "hse06_band_gap_eV": 2.91, "interface_energy_J_per_m2": 1.3, "interface_energy_with_no_reservoir_J_per_m2": 2.1, "values_are": "means over the cells", "cells_without_a_result": 0, "barrier_standard_error_eV": 0.19, "barrier_standard_error_is": "from the 0.27 eV by which such a contact's cells usually scatter", "chemical_potentials_against_the_elements_eV": {"Si": -0.36, "C": -0.36, "Rh": -0.56, "Ge": -0.56}, "cells": [{"contact_face": "(100)", "contact_strains_percent": [6.9, -4.2], "area_angstrom2": 65.6, "formula": "C71Ge24Rh30Si81", "electron_barrier_eV": 1.18, "hole_barrier_eV": 1.73, "interface_energy_J_per_m2": 1.41, "rough_electron_barrier_at_the_opposite_face_eV": 1.03, "k_mesh": [4, 4, 1], "largest_force_eV_per_angstrom": 0.112, "relaxation_settled": true, "thickest_mixed_layer_angstrom": 0.7, "contact_atoms": 54, "contact_atoms_over_3.6_angstrom_from_the_semiconductors": 31, "structure_from_the_learned_potential": {"lattice_angstrom": [[6.153, 0.0, 0.0], [0.0, 10.658, 0.0], [2.884, 2.641, 37.442]], "species": ["Rh", "Rh", "Rh", "Rh", "Rh", "Rh", "Ge", "Ge", "Ge", "Ge", "Ge", "Ge", "Rh", "Rh", "Rh", "Rh", "Rh", "Rh", "Rh", "Si", "Si", "Si", "Si", "Si", "Si", "Si", "Si", "C", "C", "C", "C", "C", "C", "C", "C", "Si", "Si", "Si", "Si", "Si", "Si", "Si", "Si", "C", "C", "C", "C", "C", "C", "C", "C", "Si", "Si", "Si", "Si", "Si", "Si", "Si", "Si", "C", "C", "C", "C", "C", "C", "C", "C", "Si", "Si", "Si", "Si", "Si", "Si", "Si", "Si", "C", "C", "C", "C", "C", "C", "C", "C", "Si", "Si", "Si", "Si", "Si", "Si", "Si", "Si", "C", "C", "C", "C", "C", "C", "C", "C", "Si", "Si", "Si", "Si", "Si", "Si", "Si", "Si", "C", "C", "C", "C", "C", "C", "C", "C", "Si", "Si", "Si", "Si", "Si", "Si", "Si", "Si", "C", "C", "C", "C", "C", "C", "C", "C", "Si", "Si", "Si", "Si", "Si", "Si", "Si", "Si", "C", "C", "C", "C", "C", "C", "C", "C", "Si", "Si", "Si", "Si", "Si", "Si", "Si", "Si", "C", "C", "C", "C", "C", "C", "C", "Si", "Si", "Si", "Si", "Si", "Si", "Si", "Si", "Rh", "Rh", "Rh", "Rh", "Rh", "Si", "Ge", "Ge", "Ge", "Ge", "Ge", "Ge", "Rh", "Rh", "Rh", "Rh", "Rh", "Rh", "Ge", "Ge", "Ge", "Ge", "Ge", "Ge", "Rh", "Rh", "Rh", "Rh", "Rh", "Rh", "Ge", "Ge", "Ge", "Ge", "Ge", "Ge"], "cartesian_positions_angstrom": [[2.242, 7.229, -16.752], [4.745, 9.079, -16.707], [2.245, 0.212, -16.699], [4.702, 1.983, -16.537], [4.67, 5.504, -16.573], [2.237, 3.77, -16.544], [6.12, 7.295, -15.83], [6.105, 0.18, -15.688], [6.088, 3.752, -15.622], [2.911, 9.013, -15.261], [2.834, 1.874, -14.962], [2.771, 5.675, -14.939], [4.564, 7.404, -13.899], [1.62, 10.436, -13.819], [1.525, 7.577, -13.795], [4.472, 4.377, -13.761], [1.712, 3.835, -13.705], [4.595, 10.136, -13.697], [5.888, 1.916, -13.675], [0.033, 8.91, -12.509], [3.054, 8.843, -12.431], [1.238, 5.884, -12.24], [1.585, 1.364, -12.213], [6.106, 3.715, -12.177], [5.013, 6.004, -12.184], [4.337, 1.122, -12.15], [3.241, 3.246, -12.111], [0.004, 8.875, -10.548], [3.068, 8.87, -10.514], [1.565, 6.168, -10.391], [4.624, 6.203, -10.37], [1.517, 0.958, -10.365], [6.146, 3.56, -10.32], [4.582, 0.888, -10.323], [3.103, 3.549, -10.28], [1.53, 9.784, -9.868], [4.613, 9.744, -9.838], [3.079, 7.096, -9.82], [0.026, 7.108, -9.804], [6.124, 1.784, -9.712], [1.553, 4.43, -9.703], [4.62, 4.452, -9.68], [3.063, 1.78, -9.66], [1.536, 9.768, -7.946], [4.615, 9.749, -7.928], [3.078, 7.108, -7.914], [0.01, 7.113, -7.906], [6.142, 1.78, -7.842], [1.539, 4.438, -7.834], [4.619, 4.448, -7.821], [3.068, 1.774, -7.81], [1.544, 8.0, -7.269], [6.15, 10.644, -7.263], [4.617, 7.988, -7.263], [3.075, 10.638, -7.253], [3.075, 5.341, -7.221], [0.006, 5.343, -7.22], [1.528, 2.663, -7.196], [4.61, 2.666, -7.194], [-0.001, -0.008, -5.362], [3.075, -0.011, -5.357], [1.533, 2.665, -5.321], [0.001, 5.337, -5.336], [4.613, 2.666, -5.32], [3.075, 5.336, -5.336], [1.539, 7.996, -5.366], [4.616, 7.99, -5.363], [4.615, 9.764, -4.724], [1.537, 9.766, -4.723], [6.151, 1.769, -4.712], [4.615, 4.447, -4.71], [3.074, 1.769, -4.713], [1.538, 4.445, -4.709], [6.155, 7.111, -4.721], [3.076, 7.111, -4.721], [4.615, 9.77, -2.831], [1.538, 9.77, -2.831], [6.153, 1.776, -2.831], [4.615, 4.441, -2.831], [3.077, 1.776, -2.831], [1.538, 4.441, -2.831], [6.153, 7.105, -2.831], [3.077, 7.105, -2.831], [3.077, 8.882, -2.204], [6.153, 8.882, -2.204], [4.615, 0.888, -2.204], [3.077, 3.553, -2.204], [1.538, 0.888, -2.204], [6.153, 3.553, -2.204], [4.615, 6.217, -2.204], [1.538, 6.217, -2.204], [3.077, 8.882, -0.317], [6.153, 8.882, -0.317], [4.615, 0.888, -0.317], [3.077, 3.553, -0.317], [1.538, 0.888, -0.317], [6.153, 3.553, -0.317], [4.615, 6.217, -0.317], [1.538, 6.217, -0.317], [0.0, 0.0, 0.314], [3.077, 0.0, 0.314], [1.538, 2.664, 0.314], [0.0, 5.329, 0.314], [4.615, 2.664, 0.314], [3.077, 5.329, 0.314], [1.538, 7.993, 0.314], [4.615, 7.993, 0.314], [0.0, 0.0, 2.206], [3.077, 0.0, 2.206], [1.538, 2.664, 2.206], [0.0, 5.329, 2.206], [4.615, 2.664, 2.206], [3.077, 5.329, 2.206], [1.538, 7.993, 2.206], [4.615, 7.993, 2.206], [3.077, 8.882, 2.831], [6.153, 8.882, 2.831], [4.615, 0.888, 2.831], [3.077, 3.553, 2.831], [1.538, 0.888, 2.831], [6.153, 3.553, 2.831], [4.615, 6.217, 2.831], [1.538, 6.217, 2.831], [3.08, 8.885, 4.723], [6.161, 8.877, 4.718], [4.611, 0.891, 4.711], [3.075, 3.558, 4.712], [1.527, 0.883, 4.722], [6.153, 3.554, 4.719], [4.62, 6.221, 4.736], [1.542, 6.22, 4.722], [4.627, 9.772, 5.334], [1.537, 9.76, 5.36], [6.141, 1.779, 5.346], [4.616, 4.437, 5.346], [3.068, 1.781, 5.321], [1.537, 4.445, 5.349], [6.167, 7.106, 5.366], [3.074, 7.113, 5.362], [4.645, 9.78, 7.208], [1.536, 4.445, 7.232], [4.615, 4.431, 7.231], [3.042, 1.778, 7.188], [3.079, 7.119, 7.261], [-0.025, 1.783, 7.239], [1.541, 9.759, 7.264], [0.023, 7.103, 7.273], [4.566, 2.651, 7.857], [3.1, 10.664, 7.802], [4.634, 8.009, 7.852], [3.091, 5.325, 7.863], [1.513, 2.668, 7.856], [-0.009, 5.312, 7.892], [0.012, 10.682, 7.886], [1.552, 7.995, 7.954], [3.166, 0.041, 9.647], [3.116, 5.327, 9.717], [4.647, 8.043, 9.715], [1.552, 2.684, 9.727], [6.15, 5.305, 9.777], [0.053, 0.044, 9.79], [1.546, 7.995, 9.99], [4.674, 9.811, 10.338], [1.573, 4.454, 10.351], [1.645, 9.911, 10.43], [3.21, 7.067, 10.458], [6.066, 7.063, 10.468], [3.109, 1.802, 10.377], [4.602, 4.704, 10.753], [0.29, 1.682, 10.761], [4.556, 2.663, 11.996], [2.149, 8.384, 12.334], [4.554, 6.48, 12.41], [2.087, 0.792, 12.404], [2.159, 4.618, 12.568], [4.096, 9.92, 12.646], [0.76, 2.812, 13.24], [0.694, 6.348, 13.298], [0.779, 9.905, 13.681], [3.923, 4.634, 14.136], [3.732, 1.26, 14.172], [3.67, 7.979, 14.253], [4.979, 9.926, 15.006], [5.234, 2.874, 15.077], [1.389, 8.015, 15.155], [1.431, 1.156, 15.162], [5.197, 6.37, 15.243], [1.503, 4.651, 15.248], [2.676, 9.918, 16.216], [2.815, 2.898, 16.266], [2.845, 6.33, 16.314], [5.842, 8.154, 16.927], [5.833, 1.06, 16.872], [5.904, 4.613, 16.929], [2.023, 8.112, 17.968], [2.025, 1.072, 17.932], [2.045, 4.645, 18.059], [4.495, 9.934, 17.889], [4.538, 2.862, 17.956], [4.539, 6.366, 18.057], [0.712, 9.921, 18.97], [0.724, 2.858, 19.032], [0.69, 6.379, 19.131], [3.731, 8.109, 19.67], [3.798, 1.061, 19.601], [3.775, 4.639, 19.739]]}, "structure_relaxed_in_r2scan": {"lattice_angstrom": [[6.153, 0.0, 0.0], [0.0, 10.658, 0.0], [2.909, 2.663, 37.41]], "species": ["Rh", "Rh", "Rh", "Rh", "Rh", "Rh", "Ge", "Ge", "Ge", "Ge", "Ge", "Ge", "Rh", "Rh", "Rh", "Rh", "Rh", "Rh", "Rh", "Si", "Si", "Si", "Si", "Si", "Si", "Si", "Si", "C", "C", "C", "C", "C", "C", "C", "C", "Si", "Si", "Si", "Si", "Si", "Si", "Si", "Si", "C", "C", "C", "C", "C", "C", "C", "C", "Si", "Si", "Si", "Si", "Si", "Si", "Si", "Si", "C", "C", "C", "C", "C", "C", "C", "C", "Si", "Si", "Si", "Si", "Si", "Si", "Si", "Si", "C", "C", "C", "C", "C", "C", "C", "C", "Si", "Si", "Si", "Si", "Si", "Si", "Si", "Si", "C", "C", "C", "C", "C", "C", "C", "C", "Si", "Si", "Si", "Si", "Si", "Si", "Si", "Si", "C", "C", "C", "C", "C", "C", "C", "C", "Si", "Si", "Si", "Si", "Si", "Si", "Si", "Si", "C", "C", "C", "C", "C", "C", "C", "C", "Si", "Si", "Si", "Si", "Si", "Si", "Si", "Si", "C", "C", "C", "C", "C", "C", "C", "C", "Si", "Si", "Si", "Si", "Si", "Si", "Si", "Si", "C", "C", "C", "C", "C", "C", "C", "Si", "Si", "Si", "Si", "Si", "Si", "Si", "Si", "Rh", "Rh", "Rh", "Rh", "Rh", "Si", "Ge", "Ge", "Ge", "Ge", "Ge", "Ge", "Rh", "Rh", "Rh", "Rh", "Rh", "Rh", "Ge", "Ge", "Ge", "Ge", "Ge", "Ge", "Rh", "Rh", "Rh", "Rh", "Rh", "Rh", "Ge", "Ge", "Ge", "Ge", "Ge", "Ge"], "cartesian_positions_angstrom": [[2.194, 7.234, -16.73], [4.712, 9.081, -16.707], [2.227, 0.168, -16.69], [4.677, 1.922, -16.494], [4.635, 5.502, -16.547], [2.2, 3.764, -16.504], [6.082, 7.304, -15.824], [6.115, 0.136, -15.682], [6.056, 3.735, -15.638], [2.889, 9.004, -15.248], [2.737, 1.852, -14.986], [2.732, 5.673, -14.909], [4.513, 7.4, -13.895], [1.628, 10.431, -13.794], [1.527, 7.58, -13.776], [4.494, 4.381, -13.75], [1.71, 3.813, -13.663], [4.577, 10.128, -13.701], [5.883, 1.894, -13.67], [0.03, 8.921, -12.504], [3.033, 8.832, -12.423], [1.243, 5.872, -12.254], [1.577, 1.398, -12.24], [6.104, 3.698, -12.177], [5.014, 6.023, -12.192], [4.382, 1.102, -12.137], [3.273, 3.242, -12.113], [0.004, 8.876, -10.544], [3.067, 8.869, -10.51], [1.565, 6.159, -10.397], [4.63, 6.201, -10.372], [1.528, 0.972, -10.378], [6.149, 3.566, -10.316], [4.595, 0.886, -10.306], [3.118, 3.547, -10.277], [1.532, 9.791, -9.882], [4.616, 9.742, -9.838], [3.079, 7.093, -9.829], [0.031, 7.106, -9.804], [6.135, 1.788, -9.717], [1.561, 4.43, -9.707], [4.628, 4.456, -9.678], [3.074, 1.782, -9.661], [1.538, 9.775, -7.949], [4.617, 9.75, -7.923], [3.08, 7.11, -7.914], [0.013, 7.116, -7.903], [6.147, 1.783, -7.842], [1.546, 4.438, -7.834], [4.624, 4.452, -7.818], [3.073, 1.776, -7.809], [1.548, 8.006, -7.275], [6.152, 10.648, -7.268], [4.618, 7.991, -7.266], [3.078, 10.641, -7.259], [3.079, 5.346, -7.226], [0.012, 5.345, -7.225], [1.533, 2.665, -7.2], [4.616, 2.67, -7.2], [0.001, -0.004, -5.363], [3.078, -0.008, -5.358], [1.536, 2.668, -5.322], [0.006, 5.34, -5.338], [4.616, 2.67, -5.322], [3.078, 5.339, -5.338], [1.542, 8.0, -5.368], [4.618, 7.993, -5.363], [4.617, 9.765, -4.726], [1.539, 9.768, -4.725], [6.153, 1.772, -4.714], [4.617, 4.449, -4.713], [3.076, 1.772, -4.716], [1.54, 4.447, -4.711], [6.157, 7.113, -4.723], [3.078, 7.113, -4.722], [4.615, 9.77, -2.831], [1.538, 9.77, -2.831], [6.153, 1.776, -2.831], [4.615, 4.441, -2.831], [3.077, 1.776, -2.831], [1.538, 4.441, -2.831], [6.153, 7.105, -2.831], [3.077, 7.105, -2.831], [3.077, 8.882, -2.204], [6.153, 8.882, -2.204], [4.615, 0.888, -2.204], [3.077, 3.553, -2.204], [1.538, 0.888, -2.204], [6.153, 3.553, -2.204], [4.615, 6.217, -2.204], [1.538, 6.217, -2.204], [3.077, 8.882, -0.317], [6.153, 8.882, -0.317], [4.615, 0.888, -0.317], [3.077, 3.553, -0.317], [1.538, 0.888, -0.317], [6.153, 3.553, -0.317], [4.615, 6.217, -0.317], [1.538, 6.217, -0.317], [0.0, 0.0, 0.314], [3.077, 0.0, 0.314], [1.538, 2.664, 0.314], [0.0, 5.329, 0.314], [4.615, 2.664, 0.314], [3.077, 5.329, 0.314], [1.538, 7.993, 0.314], [4.615, 7.993, 0.314], [0.0, 0.0, 2.206], [3.077, 0.0, 2.206], [1.538, 2.664, 2.206], [0.0, 5.329, 2.206], [4.615, 2.664, 2.206], [3.077, 5.329, 2.206], [1.538, 7.993, 2.206], [4.615, 7.993, 2.206], [3.077, 8.882, 2.831], [6.153, 8.882, 2.831], [4.615, 0.888, 2.831], [3.077, 3.553, 2.831], [1.538, 0.888, 2.831], [6.153, 3.553, 2.831], [4.615, 6.217, 2.831], [1.538, 6.217, 2.831], [3.084, 8.883, 4.72], [6.164, 8.876, 4.714], [4.616, 0.89, 4.71], [3.079, 3.558, 4.715], [1.537, 0.882, 4.724], [6.157, 3.554, 4.717], [4.623, 6.223, 4.737], [1.547, 6.22, 4.72], [4.632, 9.768, 5.335], [1.542, 9.757, 5.359], [6.15, 1.778, 5.335], [4.621, 4.442, 5.342], [3.077, 1.783, 5.322], [1.54, 4.448, 5.351], [6.173, 7.109, 5.368], [3.078, 7.115, 5.365], [4.65, 9.776, 7.202], [1.54, 4.446, 7.229], [4.624, 4.443, 7.248], [3.059, 1.778, 7.21], [3.088, 7.119, 7.262], [-0.003, 1.776, 7.238], [1.55, 9.76, 7.254], [0.03, 7.109, 7.27], [4.598, 2.661, 7.755], [3.109, 10.651, 7.814], [4.644, 8.011, 7.867], [3.084, 5.332, 7.871], [1.526, 2.674, 7.865], [0.008, 5.332, 7.904], [0.02, 10.666, 7.891], [1.562, 7.998, 7.957], [3.165, 0.028, 9.643], [3.099, 5.324, 9.722], [4.653, 8.042, 9.734], [1.534, 2.676, 9.719], [6.149, 5.32, 9.783], [0.051, 0.031, 9.78], [1.555, 7.991, 9.961], [4.666, 9.807, 10.354], [1.548, 4.444, 10.341], [1.645, 9.906, 10.439], [3.208, 7.066, 10.473], [6.078, 7.074, 10.5], [3.009, 1.727, 10.472], [4.594, 4.704, 10.762], [0.266, 1.675, 10.746], [4.559, 2.624, 11.932], [2.072, 8.37, 12.311], [4.515, 6.458, 12.457], [2.021, 0.826, 12.438], [2.2, 4.611, 12.537], [4.005, 9.933, 12.622], [0.712, 2.856, 13.25], [0.672, 6.341, 13.291], [0.706, 9.914, 13.655], [3.904, 4.644, 14.248], [3.668, 1.27, 14.215], [3.662, 8.02, 14.25], [4.944, 9.965, 15.005], [5.21, 2.848, 15.083], [1.372, 8.023, 15.122], [1.366, 1.157, 15.17], [5.207, 6.408, 15.248], [1.464, 4.638, 15.187], [2.636, 9.924, 16.219], [2.76, 2.887, 16.279], [2.822, 6.343, 16.298], [5.854, 8.154, 16.951], [5.812, 1.053, 16.931], [5.909, 4.627, 16.946], [2.009, 8.112, 17.968], [2.011, 1.068, 17.922], [2.044, 4.66, 18.037], [4.456, 9.906, 17.885], [4.504, 2.89, 17.942], [4.513, 6.371, 18.059], [0.684, 9.926, 18.956], [0.699, 2.864, 18.981], [0.663, 6.379, 19.112], [3.721, 8.124, 19.669], [3.784, 1.07, 19.571], [3.768, 4.634, 19.736]]}}, {"contact_face": "(010)", "contact_strains_percent": [-4.2, -5.8], "area_angstrom2": 32.8, "formula": "C36Ge14Rh17Si40", "electron_barrier_eV": 1.53, "hole_barrier_eV": 1.38, "interface_energy_J_per_m2": 1.2, "rough_electron_barrier_at_the_opposite_face_eV": 0.92, "k_mesh": [6, 4, 1], "largest_force_eV_per_angstrom": 0.08, "relaxation_settled": true, "thickest_mixed_layer_angstrom": 0.0, "contact_atoms": 31, "contact_atoms_over_3.6_angstrom_from_the_semiconductors": 23, "structure_from_the_learned_potential": {"lattice_angstrom": [[0.0, 5.329, 0.0], [-6.153, 0.0, 0.0], [1.365, -0.376, 39.331]], "species": ["Rh", "Ge", "Ge", "Rh", "Rh", "Rh", "Rh", "Si", "Si", "Si", "Si", "C", "C", "C", "C", "Si", "Si", "Si", "Si", "C", "C", "C", "C", "Si", "Si", "Si", "Si", "C", "C", "C", "C", "Si", "Si", "Si", "Si", "C", "C", "C", "C", "Si", "Si", "Si", "Si", "C", "C", "C", "C", "Si", "Si", "Si", "Si", "C", "C", "C", "C", "Si", "Si", "Si", "Si", "C", "C", "C", "C", "Si", "Si", "Si", "Si", "C", "C", "C", "C", "Si", "Si", "Si", "Si", "C", "C", "C", "C", "Si", "Si", "Si", "Si", "Ge", "Ge", "Rh", "Rh", "Rh", "Rh", "Ge", "Ge", "Rh", "Rh", "Ge", "Ge", "Ge", "Rh", "Rh", "Ge", "Rh", "Rh", "Ge", "Ge", "Ge", "Rh", "Rh", "Ge"], "cartesian_positions_angstrom": [[-4.841, 1.68, -15.995], [-0.947, 2.662, -15.841], [-3.112, 5.322, -15.716], [-4.568, 4.497, -13.729], [-1.597, 4.391, -13.736], [-3.054, 1.694, -13.686], [-0.04, 1.857, -13.65], [-3.108, 3.505, -12.282], [-4.647, 0.908, -12.254], [-6.133, 3.62, -12.256], [-1.504, 0.845, -12.248], [-3.078, 3.549, -10.401], [-4.615, 0.886, -10.384], [-6.154, 3.561, -10.382], [-1.538, 0.879, -10.38], [-6.154, 1.778, -9.753], [-3.077, 1.772, -9.754], [-4.614, 4.44, -9.748], [-1.542, 4.436, -9.748], [-6.154, 1.776, -7.876], [-3.077, 1.776, -7.877], [-4.614, 4.441, -7.874], [-1.542, 4.438, -7.873], [-0.001, -0.001, -7.232], [-4.616, 2.664, -7.232], [-1.539, 2.663, -7.23], [-3.078, 0.0, -7.229], [-3.078, 5.329, -5.345], [-4.616, 2.664, -5.347], [-0.001, -0.0, -5.346], [-1.54, 2.664, -5.346], [-4.616, 4.44, -4.715], [-0.001, 1.776, -4.714], [-1.539, 4.44, -4.714], [-3.078, 1.776, -4.714], [-4.615, 4.441, -2.831], [0.0, 1.776, -2.831], [-1.538, 4.441, -2.831], [-3.077, 1.776, -2.831], [0.0, 3.553, -2.204], [-1.538, 0.888, -2.204], [-3.077, 3.553, -2.204], [-4.615, 0.888, -2.204], [0.0, 3.553, -0.317], [-1.538, 0.888, -0.317], [-3.077, 3.553, -0.317], [-4.615, 0.888, -0.317], [-3.077, 5.329, 0.314], [-4.615, 2.664, 0.314], [0.0, 0.0, 0.314], [-1.538, 2.664, 0.314], [-3.077, 5.329, 2.206], [-4.615, 2.664, 2.206], [0.0, 0.0, 2.206], [-1.538, 2.664, 2.206], [0.0, 3.553, 2.831], [-1.538, 0.888, 2.831], [-3.077, 3.553, 2.831], [-4.615, 0.888, 2.831], [0.001, 3.551, 4.72], [-1.539, 0.887, 4.721], [-3.075, 3.556, 4.719], [-4.616, 0.89, 4.719], [-4.616, 4.443, 5.344], [-0.003, 1.775, 5.353], [-1.535, 4.439, 5.353], [-3.076, 1.779, 5.343], [-4.612, 4.446, 7.226], [-3.079, 1.782, 7.225], [-0.008, 1.775, 7.248], [-1.532, 4.441, 7.248], [-3.078, 5.337, 7.859], [-4.614, 2.672, 7.858], [-1.553, 2.662, 7.881], [-6.139, 5.325, 7.882], [-3.069, 5.334, 9.731], [-4.624, 2.67, 9.73], [-1.576, 2.658, 9.8], [-6.119, 5.323, 9.802], [-1.536, 4.455, 10.361], [-0.004, 1.793, 10.361], [-3.136, 1.756, 10.468], [-4.557, 4.421, 10.467], [-5.805, 2.173, 12.692], [-1.863, 4.838, 12.698], [-4.203, 4.032, 12.809], [-3.465, 1.37, 12.815], [-1.026, 1.146, 14.474], [-0.483, 3.81, 14.48], [-2.752, 2.905, 14.521], [-4.914, 0.232, 14.519], [-4.127, 3.921, 16.267], [-3.532, 1.257, 16.242], [-5.889, 2.221, 16.32], [-1.772, 4.888, 16.322], [-2.83, 2.864, 18.118], [-0.464, 3.854, 18.131], [-1.043, 1.192, 18.126], [-4.836, 0.219, 18.11], [-4.139, 3.909, 19.971], [-3.543, 1.239, 19.955], [-5.892, 2.214, 19.963], [-1.763, 4.894, 19.935], [-2.803, 2.879, 21.709], [-0.504, 3.847, 21.851], [-1.032, 1.178, 21.787], [-4.856, 0.162, 21.765]]}, "structure_relaxed_in_r2scan": {"lattice_angstrom": [[0.0, 5.329, 0.0], [-6.153, 0.0, 0.0], [1.367, -0.443, 39.253]], "species": ["Rh", "Ge", "Ge", "Rh", "Rh", "Rh", "Rh", "Si", "Si", "Si", "Si", "C", "C", "C", "C", "Si", "Si", "Si", "Si", "C", "C", "C", "C", "Si", "Si", "Si", "Si", "C", "C", "C", "C", "Si", "Si", "Si", "Si", "C", "C", "C", "C", "Si", "Si", "Si", "Si", "C", "C", "C", "C", "Si", "Si", "Si", "Si", "C", "C", "C", "C", "Si", "Si", "Si", "Si", "C", "C", "C", "C", "Si", "Si", "Si", "Si", "C", "C", "C", "C", "Si", "Si", "Si", "Si", "C", "C", "C", "C", "Si", "Si", "Si", "Si", "Ge", "Ge", "Rh", "Rh", "Rh", "Rh", "Ge", "Ge", "Rh", "Rh", "Ge", "Ge", "Ge", "Rh", "Rh", "Ge", "Rh", "Rh", "Ge", "Ge", "Ge", "Rh", "Rh", "Ge"], "cartesian_positions_angstrom": [[-4.864, 1.764, -15.96], [-1.004, 2.684, -15.77], [-3.186, 5.306, -15.702], [-4.563, 4.517, -13.718], [-1.593, 4.359, -13.784], [-3.069, 1.68, -13.714], [-0.014, 1.845, -13.649], [-3.104, 3.505, -12.297], [-4.634, 0.892, -12.231], [-6.126, 3.62, -12.263], [-1.506, 0.839, -12.278], [-3.072, 3.542, -10.405], [-4.607, 0.88, -10.365], [-6.151, 3.555, -10.381], [-1.536, 0.872, -10.392], [-6.154, 1.774, -9.766], [-3.068, 1.77, -9.764], [-4.608, 4.432, -9.758], [-1.538, 4.433, -9.763], [-6.152, 1.775, -7.876], [-3.072, 1.775, -7.875], [-4.61, 4.436, -7.872], [-1.538, 4.437, -7.874], [0.002, -0.002, -7.242], [-4.612, 2.662, -7.239], [-1.536, 2.663, -7.238], [-3.074, -0.001, -7.238], [-3.075, 5.329, -5.346], [-4.613, 2.664, -5.347], [0.001, 0.0, -5.348], [-1.537, 2.665, -5.346], [-4.614, 4.44, -4.718], [0.001, 1.775, -4.718], [-1.537, 4.44, -4.717], [-3.075, 1.775, -4.717], [-4.615, 4.441, -2.831], [0.0, 1.776, -2.831], [-1.538, 4.441, -2.831], [-3.077, 1.776, -2.831], [0.0, 3.553, -2.204], [-1.538, 0.888, -2.204], [-3.077, 3.553, -2.204], [-4.615, 0.888, -2.204], [0.0, 3.553, -0.317], [-1.538, 0.888, -0.317], [-3.077, 3.553, -0.317], [-4.615, 0.888, -0.317], [-3.077, 5.329, 0.314], [-4.615, 2.664, 0.314], [0.0, 0.0, 0.314], [-1.538, 2.664, 0.314], [-3.077, 5.329, 2.206], [-4.615, 2.664, 2.206], [0.0, 0.0, 2.206], [-1.538, 2.664, 2.206], [0.0, 3.553, 2.831], [-1.538, 0.888, 2.831], [-3.077, 3.553, 2.831], [-4.615, 0.888, 2.831], [-0.0, 3.554, 4.717], [-1.538, 0.888, 4.717], [-3.074, 3.556, 4.716], [-4.617, 0.892, 4.717], [-4.614, 4.445, 5.344], [-0.004, 1.779, 5.354], [-1.535, 4.442, 5.356], [-3.076, 1.781, 5.345], [-4.611, 4.449, 7.223], [-3.08, 1.783, 7.224], [-0.006, 1.779, 7.247], [-1.531, 4.445, 7.25], [-3.078, 5.341, 7.863], [-4.612, 2.677, 7.86], [-1.554, 2.666, 7.884], [-6.136, 5.33, 7.885], [-3.068, 5.347, 9.736], [-4.62, 2.683, 9.733], [-1.572, 2.673, 9.804], [-6.119, 5.338, 9.805], [-1.532, 4.47, 10.357], [-0.002, 1.808, 10.355], [-3.13, 1.772, 10.462], [-4.561, 4.436, 10.46], [-5.808, 2.148, 12.684], [-1.86, 4.808, 12.691], [-4.23, 4.056, 12.814], [-3.434, 1.397, 12.819], [-1.041, 1.106, 14.445], [-0.462, 3.772, 14.459], [-2.748, 2.9, 14.573], [-4.913, 0.229, 14.565], [-4.136, 3.91, 16.302], [-3.518, 1.244, 16.264], [-5.878, 2.22, 16.323], [-1.777, 4.882, 16.32], [-2.803, 2.864, 18.112], [-0.453, 3.836, 18.13], [-1.054, 1.173, 18.102], [-4.861, 0.234, 18.096], [-4.154, 3.912, 19.917], [-3.54, 1.238, 19.923], [-5.9, 2.202, 19.946], [-1.77, 4.898, 19.913], [-2.821, 2.881, 21.659], [-0.496, 3.84, 21.822], [-1.058, 1.173, 21.781], [-4.872, 0.161, 21.717]]}}], "notes_on_the_results": {"notes": ["the search could add or remove atoms at the chemical potentials given, as if from a reservoir, and the interface energy includes what that gained; had the two crystals been their only source, with pure elements left over, the same cells would give 2.10 J/m², or less if those elements reacted in turn", "the learned potential has this contact's own cell up to 4% from r²SCAN's, so its choice of cells, and the strain energy that the interface energy rests on, are less sure"]}, "run_times": ["structure search with the learned potential PET-MAD, 2 runs (107 to 206 atoms): 605 to 1,440 s each on 16 vCPUs (AMD EPYC).", "r²SCAN relaxation in our DFT code, 2 runs (107 to 206 atoms): 65 to 363 s each on 16 vCPUs (AMD EPYC, Intel Xeon).", "r²SCAN single point in our DFT code (206 atoms): 863 s on 16 vCPUs (AMD EPYC).", "r²SCAN single point in our DFT code (107 atoms): 135 s on 16 vCPUs (Intel Xeon)."]}